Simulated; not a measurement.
{"formula": "MgAg5", "space_group": "Amm2", "property": "Bader charges", "method": {"name": "r²SCAN, with Bader's analysis of the density", "program": "our DFT code", "known_error": "In our tests on over 100 crystals, our DFT code's and VASP's mean charges of an element differed by 0.01 e in the median, and by about 0.3 e at most, in perchlorates, where our DFT code's match a calculation with all the electrons."}, "notes": ["Sites are numbered by element in the order of the structure's list, and are given only where an element's atoms differ by 0.05 e or more.", "A Bader charge is not an oxidation state: in a salt it's usually smaller, and in an alloy it also counts how the atoms share the space.", "Our own script averages the atoms' charges, and gives any maximum of the density on a bond between two like atoms of a non-metal or metalloid to those atoms.", "Electrons between the atoms, as in an electride, count as an atom's unless the density has a maximum there."], "caution": "The crystal's structure or ground state is in some doubt; see the notes after the results.", "structure": {"cell": {"a": 4.712, "b": 2.985, "c": 14.919}, "sites": [["Mg", "2a", 0, 0, 0], ["Ag", "2a", 0, 0, 0.3336], ["Ag", "2a", 0, 0, 0.6661], ["Ag", "2b", 0.5, 0, 0.2181], ["Ag", "2b", 0.5, 0, 0.5522], ["Ag", "2b", 0.5, 0, 0.8852]], "relaxed_in": "r²SCAN", "starting_structure": "a calculated one from the Alexandria database"}, "values": {"mean_charges_e": {"Mg": 1.53, "Ag": -0.31}, "charges_of_unlike_sites_e": {"Ag1": -0.33, "Ag2": -0.34, "Ag3": 0.0, "Ag4": -0.62, "Ag5": -0.23}, "mean_basin_volumes_Å3": {"Mg": 6.4, "Ag": 19.7}}, "ground_state": {"method": "r²SCAN", "program": "our DFT code", "energy_above_hull_meV_per_atom": 28, "magnetic_order": "none"}, "notes_on_the_results": {"notes": ["The remaining notes are on the crystal's structure and ground state.", "Another structure of this formula, one from the Materials Project in space group P-62m, lies 21 meV per atom below the crystal."]}, "run_times": {"this_property": ["Our DFT code, r²SCAN single point with Bader charges (6 atoms, 972 k-points): 67 s on 4 vCPUs (Intel Xeon)."]}}